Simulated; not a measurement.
{"series": "Responses to fields and strains: Al0.83Sc0.17N with 4 X on cation sites, in a cell of 48 formula units, stress-free", "what_changes": "the element X", "about": "These values are gathered from the members' own records, and the series may have further members that aren't given here. A pair of members is compared in the methods that have both. The methods disagree on it if two put it in opposite orders, each by more than any stated margin, and it's otherwise too close to tell if one is within that margin. Signs are counted likewise. A percentage is null where the mean size is within the margin. Agreement between methods doesn't show that they're right.", "quantities": [{"quantity": "the wurtzite phase's static permittivity along c", "methods_and_checks": ["DFT, for one domain at 0 K, from structures that the learned potential PET-MAD proposed. Each functional has its own relaxations. Against measurements, the static permittivity of stress-free cells in r²SCAN+rVV10 had errors of −35 to +15% (9 values) in AlN and its alloys."], "members": [{"member": "Y", "r²SCAN+rVV10": 12.14, "r²SCAN": 12.17, "PBEsol": 12.99, "LDA": 12.73, "HSE06": 12.05}, {"member": "La", "r²SCAN+rVV10": 13.42, "r²SCAN": 13.44, "PBEsol": 14.35, "LDA": 14.13, "HSE06": 13.17}, {"member": "Lu", "r²SCAN+rVV10": 11.83, "r²SCAN": 11.85, "PBEsol": 12.64, "LDA": 12.4, "HSE06": 11.76}, {"member": "Gd", "r²SCAN+rVV10": 12.19, "r²SCAN": 12.22, "PBEsol": 13.01, "LDA": 12.77, "HSE06": 12.1}, {"member": "In", "r²SCAN+rVV10": 11.14, "r²SCAN": 11.18, "PBEsol": 11.86, "LDA": 11.58, "HSE06": 11.02}, {"member": "Ga", "r²SCAN+rVV10": 10.96, "r²SCAN": 10.99, "PBEsol": 11.67, "LDA": 11.41, "HSE06": 10.87}], "agreement": {"margin": 0.05, "all methods": {"on_each_member's_sign": {"agree": 6, "disagree": 0}, "on_each_pair's_order": {"agree": 14, "disagree": 0, "too_close_to_tell": 1}}, "r²SCAN against r²SCAN+rVV10": {"on_each_member's_sign": {"agree": 6, "disagree": 0}, "on_each_pair's_order": {"agree": 14, "disagree": 0, "too_close_to_tell": 1}, "mean_difference": 0.0283, "mean_absolute_difference_as_percent_of_the_mean_size": 0.2, "mean_absolute_difference_in_changes_between_members_as_percent_of_their_mean_size": 0.8}, "PBEsol against r²SCAN+rVV10": {"on_each_member's_sign": {"agree": 6, "disagree": 0}, "on_each_pair's_order": {"agree": 14, "disagree": 0, "too_close_to_tell": 1}, "mean_difference": 0.807, "mean_absolute_difference_as_percent_of_the_mean_size": 6.8, "mean_absolute_difference_in_changes_between_members_as_percent_of_their_mean_size": 9.5}, "LDA against r²SCAN+rVV10": {"on_each_member's_sign": {"agree": 6, "disagree": 0}, "on_each_pair's_order": {"agree": 14, "disagree": 0, "too_close_to_tell": 1}, "mean_difference": 0.557, "mean_absolute_difference_as_percent_of_the_mean_size": 4.7, "mean_absolute_difference_in_changes_between_members_as_percent_of_their_mean_size": 11.3}, "HSE06 against r²SCAN+rVV10": {"on_each_member's_sign": {"agree": 6, "disagree": 0}, "on_each_pair's_order": {"agree": 14, "disagree": 0, "too_close_to_tell": 1}, "mean_difference": -0.118, "mean_absolute_difference_as_percent_of_the_mean_size": 1.0, "mean_absolute_difference_in_changes_between_members_as_percent_of_their_mean_size": 6.3}}}, {"quantity": "the wurtzite phase's e33, in C/m²", "methods_and_checks": ["DFT, for one domain at 0 K, from structures that the learned potential PET-MAD proposed. Each functional has its own relaxations. Against measurements, the constants e of stress-free cells in r²SCAN+rVV10 had errors of −13 to +24% (14 values) in AlN and its alloys."], "members": [{"member": "Y", "r²SCAN+rVV10": 2.16, "r²SCAN": 2.09, "PBEsol": 2.29, "LDA": 2.39, "HSE06": 2.19}, {"member": "La", "r²SCAN+rVV10": 2.05, "r²SCAN": 1.99, "PBEsol": 2.2, "LDA": 2.3, "HSE06": 2.07}, {"member": "Lu", "r²SCAN+rVV10": 2.17, "r²SCAN": 2.1, "PBEsol": 2.28, "LDA": 2.39, "HSE06": 2.19}, {"member": "Gd", "r²SCAN+rVV10": 2.09, "r²SCAN": 2.01, "PBEsol": 2.2, "LDA": 2.31, "HSE06": 2.1}, {"member": "In", "r²SCAN+rVV10": 1.84, "r²SCAN": 1.78, "PBEsol": 1.89, "LDA": 1.98, "HSE06": 1.84}, {"member": "Ga", "r²SCAN+rVV10": 1.87, "r²SCAN": 1.8, "PBEsol": 1.94, "LDA": 2.03, "HSE06": 1.88}], "agreement": {"margin": 0.015, "all methods": {"on_each_member's_sign": {"agree": 6, "disagree": 0}, "on_each_pair's_order": {"agree": 13, "disagree": 0, "too_close_to_tell": 2}}, "r²SCAN against r²SCAN+rVV10": {"on_each_member's_sign": {"agree": 6, "disagree": 0}, "on_each_pair's_order": {"agree": 14, "disagree": 0, "too_close_to_tell": 1}, "mean_difference": -0.0683, "mean_absolute_difference_as_percent_of_the_mean_size": 3.4, "mean_absolute_difference_in_changes_between_members_as_percent_of_their_mean_size": 5.1}, "PBEsol against r²SCAN+rVV10": {"on_each_member's_sign": {"agree": 6, "disagree": 0}, "on_each_pair's_order": {"agree": 13, "disagree": 0, "too_close_to_tell": 2}, "mean_difference": 0.103, "mean_absolute_difference_as_percent_of_the_mean_size": 5.1, "mean_absolute_difference_in_changes_between_members_as_percent_of_their_mean_size": 26.6}, "LDA against r²SCAN+rVV10": {"on_each_member's_sign": {"agree": 6, "disagree": 0}, "on_each_pair's_order": {"agree": 13, "disagree": 0, "too_close_to_tell": 2}, "mean_difference": 0.203, "mean_absolute_difference_as_percent_of_the_mean_size": 10.0, "mean_absolute_difference_in_changes_between_members_as_percent_of_their_mean_size": 29.7}, "HSE06 against r²SCAN+rVV10": {"on_each_member's_sign": {"agree": 6, "disagree": 0}, "on_each_pair's_order": {"agree": 14, "disagree": 0, "too_close_to_tell": 1}, "mean_difference": 0.015, "mean_absolute_difference_as_percent_of_the_mean_size": 0.7, "mean_absolute_difference_in_changes_between_members_as_percent_of_their_mean_size": 7.4}}}, {"quantity": "the wurtzite phase's d33 with its plane clamped, in pm/V", "methods_and_checks": ["DFT, for one domain at 0 K, from structures that the learned potential PET-MAD proposed. Each functional has its own relaxations. Against measurements, the constants d of stress-free cells in r²SCAN+rVV10 had errors of −22 to +28% (9 values) in AlN and its alloys."], "members": [{"member": "Y", "r²SCAN+rVV10": 8.66, "r²SCAN": 8.34, "PBEsol": 10.14, "LDA": 10.23, "HSE06": 8.87}, {"member": "La", "r²SCAN+rVV10": 7.99, "r²SCAN": 7.75, "PBEsol": 9.48, "LDA": 9.49, "HSE06": 8.17}, {"member": "Lu", "r²SCAN+rVV10": 8.69, "r²SCAN": 8.34, "PBEsol": 10.08, "LDA": 10.25, "HSE06": 8.85}, {"member": "Gd", "r²SCAN+rVV10": 8.21, "r²SCAN": 7.89, "PBEsol": 9.56, "LDA": 9.68, "HSE06": 8.37}, {"member": "In", "r²SCAN+rVV10": 6.49, "r²SCAN": 6.25, "PBEsol": 7.24, "LDA": 7.29, "HSE06": 6.52}, {"member": "Ga", "r²SCAN+rVV10": 6.4, "r²SCAN": 6.16, "PBEsol": 7.23, "LDA": 7.31, "HSE06": 6.5}], "agreement": {"margin": 0.05, "all methods": {"on_each_member's_sign": {"agree": 6, "disagree": 0}, "on_each_pair's_order": {"agree": 13, "disagree": 0, "too_close_to_tell": 2}}, "r²SCAN against r²SCAN+rVV10": {"on_each_member's_sign": {"agree": 6, "disagree": 0}, "on_each_pair's_order": {"agree": 14, "disagree": 0, "too_close_to_tell": 1}, "mean_difference": -0.285, "mean_absolute_difference_as_percent_of_the_mean_size": 3.7, "mean_absolute_difference_in_changes_between_members_as_percent_of_their_mean_size": 4.8}, "PBEsol against r²SCAN+rVV10": {"on_each_member's_sign": {"agree": 6, "disagree": 0}, "on_each_pair's_order": {"agree": 13, "disagree": 0, "too_close_to_tell": 2}, "mean_difference": 1.22, "mean_absolute_difference_as_percent_of_the_mean_size": 15.7, "mean_absolute_difference_in_changes_between_members_as_percent_of_their_mean_size": 31.3}, "LDA against r²SCAN+rVV10": {"on_each_member's_sign": {"agree": 6, "disagree": 0}, "on_each_pair's_order": {"agree": 13, "disagree": 0, "too_close_to_tell": 2}, "mean_difference": 1.3, "mean_absolute_difference_as_percent_of_the_mean_size": 16.8, "mean_absolute_difference_in_changes_between_members_as_percent_of_their_mean_size": 32.1}, "HSE06 against r²SCAN+rVV10": {"on_each_member's_sign": {"agree": 6, "disagree": 0}, "on_each_pair's_order": {"agree": 13, "disagree": 0, "too_close_to_tell": 2}, "mean_difference": 0.14, "mean_absolute_difference_as_percent_of_the_mean_size": 1.8, "mean_absolute_difference_in_changes_between_members_as_percent_of_their_mean_size": 6.3}}}, {"quantity": "the wurtzite phase's thickness coupling kt², in %", "methods_and_checks": ["DFT, for one domain at 0 K, from structures that the learned potential PET-MAD proposed. Each functional has its own relaxations. Against measurements, the coupling of stress-free cells in r²SCAN+rVV10 had errors of −4 to +94% (7 values) in AlN and its alloys."], "members": [{"member": "Y", "r²SCAN+rVV10": 14.8, "r²SCAN": 13.9, "PBEsol": 16.8, "LDA": 17.8, "HSE06": 15.4}, {"member": "La", "r²SCAN+rVV10": 12.1, "r²SCAN": 11.5, "PBEsol": 14.1, "LDA": 14.9, "HSE06": 12.7}, {"member": "Lu", "r²SCAN+rVV10": 15.3, "r²SCAN": 14.3, "PBEsol": 17.0, "LDA": 18.3, "HSE06": 15.7}, {"member": "Gd", "r²SCAN+rVV10": 13.7, "r²SCAN": 12.8, "PBEsol": 15.5, "LDA": 16.5, "HSE06": 14.1}, {"member": "In", "r²SCAN+rVV10": 10.8, "r²SCAN": 10.1, "PBEsol": 11.6, "LDA": 12.4, "HSE06": 11.0}, {"member": "Ga", "r²SCAN+rVV10": 11.0, "r²SCAN": 10.2, "PBEsol": 11.9, "LDA": 12.8, "HSE06": 11.3}], "agreement": {"margin": 0.15, "all methods": {"on_each_member's_sign": {"agree": 6, "disagree": 0}, "on_each_pair's_order": {"agree": 14, "disagree": 0, "too_close_to_tell": 1}}, "r²SCAN against r²SCAN+rVV10": {"on_each_member's_sign": {"agree": 6, "disagree": 0}, "on_each_pair's_order": {"agree": 14, "disagree": 0, "too_close_to_tell": 1}, "mean_difference": -0.817, "mean_absolute_difference_as_percent_of_the_mean_size": 6.3, "mean_absolute_difference_in_changes_between_members_as_percent_of_their_mean_size": 7.6}, "PBEsol against r²SCAN+rVV10": {"on_each_member's_sign": {"agree": 6, "disagree": 0}, "on_each_pair's_order": {"agree": 15, "disagree": 0}, "mean_difference": 1.53, "mean_absolute_difference_as_percent_of_the_mean_size": 11.8, "mean_absolute_difference_in_changes_between_members_as_percent_of_their_mean_size": 26.5}, "LDA against r²SCAN+rVV10": {"on_each_member's_sign": {"agree": 6, "disagree": 0}, "on_each_pair's_order": {"agree": 15, "disagree": 0}, "mean_difference": 2.5, "mean_absolute_difference_as_percent_of_the_mean_size": 19.3, "mean_absolute_difference_in_changes_between_members_as_percent_of_their_mean_size": 29.9}, "HSE06 against r²SCAN+rVV10": {"on_each_member's_sign": {"agree": 6, "disagree": 0}, "on_each_pair's_order": {"agree": 15, "disagree": 0}, "mean_difference": 0.417, "mean_absolute_difference_as_percent_of_the_mean_size": 3.2, "mean_absolute_difference_in_changes_between_members_as_percent_of_their_mean_size": 8.2}}}, {"quantity": "the wurtzite phase's C33, in GPa", "methods_and_checks": ["DFT, for one domain at 0 K, from structures that the learned potential PET-MAD proposed. Each functional has its own relaxations. Against measurements, the stiffness of stress-free cells in r²SCAN+rVV10 had errors of −16 to +14% (19 values) in AlN and its alloys."], "members": [{"member": "Y", "r²SCAN+rVV10": 250.0, "r²SCAN": 251.0, "PBEsol": 226.0, "LDA": 234.0, "HSE06": 247.0}, {"member": "La", "r²SCAN+rVV10": 257.0, "r²SCAN": 257.0, "PBEsol": 232.0, "LDA": 242.0, "HSE06": 253.0}, {"member": "Lu", "r²SCAN+rVV10": 250.0, "r²SCAN": 251.0, "PBEsol": 226.0, "LDA": 233.0, "HSE06": 247.0}, {"member": "Gd", "r²SCAN+rVV10": 254.0, "r²SCAN": 255.0, "PBEsol": 230.0, "LDA": 239.0, "HSE06": 251.0}, {"member": "In", "r²SCAN+rVV10": 284.0, "r²SCAN": 284.0, "PBEsol": 262.0, "LDA": 272.0, "HSE06": 283.0}, {"member": "Ga", "r²SCAN+rVV10": 292.0, "r²SCAN": 293.0, "PBEsol": 268.0, "LDA": 278.0, "HSE06": 290.0}], "agreement": {"margin": 1.5, "all methods": {"on_each_member's_sign": {"agree": 6, "disagree": 0}, "on_each_pair's_order": {"agree": 14, "disagree": 0, "too_close_to_tell": 1}}, "r²SCAN against r²SCAN+rVV10": {"on_each_member's_sign": {"agree": 6, "disagree": 0}, "on_each_pair's_order": {"agree": 14, "disagree": 0, "too_close_to_tell": 1}, "mean_difference": 0.667, "mean_absolute_difference_as_percent_of_the_mean_size": 0.3, "mean_absolute_difference_in_changes_between_members_as_percent_of_their_mean_size": 2.5}, "PBEsol against r²SCAN+rVV10": {"on_each_member's_sign": {"agree": 6, "disagree": 0}, "on_each_pair's_order": {"agree": 14, "disagree": 0, "too_close_to_tell": 1}, "mean_difference": -23.8, "mean_absolute_difference_as_percent_of_the_mean_size": 9.0, "mean_absolute_difference_in_changes_between_members_as_percent_of_their_mean_size": 4.8}, "LDA against r²SCAN+rVV10": {"on_each_member's_sign": {"agree": 6, "disagree": 0}, "on_each_pair's_order": {"agree": 14, "disagree": 0, "too_close_to_tell": 1}, "mean_difference": -14.8, "mean_absolute_difference_as_percent_of_the_mean_size": 5.6, "mean_absolute_difference_in_changes_between_members_as_percent_of_their_mean_size": 9.8}, "HSE06 against r²SCAN+rVV10": {"on_each_member's_sign": {"agree": 6, "disagree": 0}, "on_each_pair's_order": {"agree": 14, "disagree": 0, "too_close_to_tell": 1}, "mean_difference": -2.67, "mean_absolute_difference_as_percent_of_the_mean_size": 1.0, "mean_absolute_difference_in_changes_between_members_as_percent_of_their_mean_size": 5.7}}}]}